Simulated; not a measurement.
{"formula": "FeGa5", "space_group": "I4/mcm", "property": "surface energy and work function", "of": {"face": "(0 0 1)", "terminations": ["Ga, with 2 Ga at 1.39 Å beneath it as cut", "2 Ga, with Fe at 0.99 Å beneath it as cut"]}, "method": {"name": "r²SCAN on a slab", "program": "dft", "known_error": "In our r²SCAN tests on four faces of Fe and Ni, work functions were 0.25 to 1.0 eV too low, and Fe's mean surface energy matched measurement; other magnets' are untested."}, "notes": ["The slab was started in the crystal's magnetic order, and no other was tried at the face.", "The surface stress is rough: in our test on one face of a metal, it went from 0.8 to 1.9 N/m with the mesh and the thickness.", "The moments are sizes, for each element's outermost atoms, however deep those lie. Each is within a sphere whose radius is about 0.4 of its atom's shortest bond, so a change in that bond at the face changes the value by that alone.", "The cut breaks 29.8 Ga–Ga (2.78 Å) and 5.0 Fe–Ga (2.39 Å) bonds per nm², for the two new faces together.", "The slab's two sides differ, so its energy and stress are their means, and any pair of numbers is in the order of the terminations.", "The slab is bare and stoichiometric. A learned potential (PET-OMat) chose its cut and starting positions, from which r²SCAN relaxed it, with its middle held. A reconstruction may have been missed, and no other thickness was tried.", "The remaining notes are on the crystal's structure and ground state.", "r²SCAN puts the magnetic metals Cr, Fe and Co too low in energy beside many of their compounds, so one that has been made can seem unstable, most of all where that element is among its competing phases.", "r²SCAN can give a metal moments that are too large, or that the real one lacks, and can choose the wrong order."], "caution": "Some of these results are doubtful; see the notes after them.", "values": {"mean_surface_energy_J_per_m2": 1.01, "work_function_eV": [4.43, 4.41], "mean_tensile_surface_stress_averaged_over_directions_N_per_m": 1.4, "outer_atoms_move_out_from_slab_middle_A": [{"Ga": -0.33}, {"Ga": {"least": -0.02, "greatest": 0.1}}], "moment_within_spheres_of_topmost_atoms_μB": [{"Fe": 1.35}, {"Fe": 2.0}], "their_moment_within_spheres_in_the_crystal_μB": [{"Fe": 1.78}, {"Fe": 1.78}]}, "structure": {"cell": {"a": 6.342, "c": 9.541}, "sites": [["Fe", "4a", 0, 0, 0.25], ["Ga", "4c", 0, 0, 0], ["Ga", "16l", 0.1523, 0.6523, 0.1458]], "relaxed_in": "r²SCAN", "starting_structure": "a guess, made by putting other elements into another crystal's structure, and relaxing or resizing it with learned potentials", "slab": {"atoms": 36, "thickness_A": 14.3, "surface_cell": {"a": 6.34, "b": 6.34, "gamma": 90.0}}}, "ground_state": {"method": "r²SCAN", "program": "dft", "energy_above_hull_meV_per_atom": 57, "magnetic_order": "ferromagnetic"}, "notes_on_the_results": {"notes": ["Relaxing forms new Ga–Ga bonds of 2.50 Å in place of severed ones.", "It moves Ga atoms by up to 1.9 Å, so the values are of a face that has rearranged, and may no longer end as it was cut.", "Another cut of this face gives 0.97 J/m²."]}, "run_times": {"this_property": ["The learned potential PET-OMat, first guess at the structure, which DFT may not use (12 atoms): 6 s on 4 vCPUs (AMD EPYC).", "The learned potential PET-OMat, screening and relaxations of candidate slabs, 3 runs (at most 96 atoms): from 85 s (1 face) to 6.4 min (12 faces) on 16 vCPUs, summing to 9.5 min.", "r²SCAN relaxation in a fixed cell, 6 runs (spin-polarised, cell with vacuum): from 80 s (24 atoms, 36 k-points, 6 steps) to 18 min (72 atoms, 18 k-points, 15 steps) on 16 vCPUs, summing to 40 min.", "r²SCAN single point, 11 runs (spin-polarised): from 64 s (36 atoms, 81 k-points, cell with vacuum) to 9.2 min (72 atoms, 45 k-points, cell with vacuum) on 16 vCPUs, summing to 42 min.", "Together these used 24 vCPU-hours.", "These runs were for 6 cuts of its faces together."]}}